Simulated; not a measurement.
{"formula": "SrMgF4", "space_group": "Cmc2_1", "property": "point defect", "of": {"defect": "Li on Mg's site"}, "method": {"name": "HSE06 supercell at one k-point, with the atoms held where r²SCAN left them after a search in PBEsol, and corrected for its size", "program": "VASP 6.6.1, with our DFT code for the band gap and the permittivities, and pydefect 0.10.1 for the correction", "known_error": "Only two deep acceptors' levels were checked, which were 0.06 and 0.13 eV deeper than measured; it binds localised holes less deeply than our study in r²SCAN, by up to 2 eV in the widest gaps."}, "notes": ["Charges from +3 to −1 were calculated, in a supercell of 72 atoms whose images lie 10.9 Å apart. There, at one mean-value k-point, away from Γ, VASP relaxed 20 defect structures with PBEsol, and then, with r²SCAN, the best at each charge that the defect held. A relaxation stops, often at its first step in the second functional, once it is predicted to gain under 4 meV more in the first or 8 meV in the second, and that gain is counted. One that runs out of steps may have up to 50 meV left. The size correction (after Kumagai and Oba) uses a static permittivity of 6.8 to 16.4 by axis.", "Only the nearest neighbours are listed, so longer bonds may be left out.", "The remaining notes are on the crystal's structure and ground state.", "The gap of a halide in r²SCAN is typically 25 to 35% too narrow, by our tests."], "caution": "Some of these results are doubtful; see the notes after them.", "values": {"host_band_gap_eV": 9.12, "stable_charges": [0, -1], "further_charges_may_be_stable": true, "transition_levels": [{"charges": "0/-1", "above_valence_band_eV": 1.32, "below_conduction_band_eV": 7.8}]}, "structure": {"cell": {"a": 3.942, "b": 14.403, "c": 5.61}, "sites": [["Sr", "4a", 0, 0.1578, 0], ["Mg", "4a", 0, 0.4156, 0.0532], ["F", "4a", 0, 0.0844, 0.5743], ["F", "4a", 0, 0.2984, 0.2457], ["F", "4a", 0, 0.3384, 0.7684], ["F", "4a", 0, 0.4659, 0.3888]], "relaxed_in": "r²SCAN", "starting_structure": "a measured one from the Crystallography Open Database"}, "ground_state": {"method": "r²SCAN", "program": "our DFT code", "energy_above_hull_meV_per_atom": 18, "magnetic_order": "none"}, "notes_on_the_results": {"notes": ["VASP then ran HSE06 on two of the defect's structures and on the perfect cell, with the atoms held. Those are the states that were stable in r²SCAN or might become so, and the hybrid hasn't tested any other charge. The valence-band top is the perfect cell's highest level, moved by r²SCAN's step from its k-point to the true top, and the gap of 9.1 eV is HSE06's by our DFT code.", "As the Fermi level rises through the gap, the defect's charge goes from 0 to −1. (0/−1) lies 1.32 eV above the valence-band top and 7.80 eV below the conduction-band bottom. No positive state was found to be stable in the gap (but no starting structure put a second hole into the first one's distortion).", "Counting from the valence-band top, the study from r²SCAN's energies, in the same gap, has (0/−1) at 2.84 eV. That study's energy at a charge of 0 isn't plain r²SCAN's, whose self-interaction tends to spread a carrier. The trapped hole's energy is taken from its orbital, as calculated in the same structure without that carrier.", "At a charge of −1, it has 6 F at 1.95 to 2.14 Å, where Mg had 6 F at 1.94 to 2.02 Å. At a charge of 0, with one unpaired electron and 96% of the atoms' spin on two F, it has 6 F at 1.91 to 2.19 Å, where Mg had 6 F at 1.94 to 2.02 Å.", "With self-interaction taken out, the study in r²SCAN traps a hole 2.84 eV from the valence-band top, at a charge of 0. Methods can differ by half an eV or more on such a carrier, even on one structure.", "At a charge of +2, r²SCAN's own state would be stable. It is left out, since this method can't put a further hole's energy on the same footing as the trapped first one's, so the defect may well turn positive.", "HSE06 often makes so wide a gap too narrow, by a few tenths of an eV or, in the widest, by over 2 eV, so levels may lie further from one edge or both than is given, and one just inside the true gap may be missed.", "Another form of this crystal is 2 meV per atom lower, so this one may be unstable to a distortion that this supercell can't hold."]}, "run_times": {"this_property": ["Our DFT code, r²SCAN single point (12 atoms, 60 k-points): 10 s on 4 vCPUs (AMD EPYC).", "Our DFT code, HSE06 single point with band energies (12 atoms, 36 k-points, bands at 3 k-points): 34 s on 16 vCPUs (AMD EPYC).", "Our DFT code, r²SCAN single point with band energies (12 atoms, 144 k-points, bands at 4 k-points): 12 s on 4 vCPUs (AMD EPYC).", "Our DFT code, r²SCAN DFPT Γ-point phonons, permittivity and Born charges with their ground state (12 atoms, 60 k-points, further k-points of its own for the field's response): 22 s on 16 vCPUs (AMD EPYC).", "pydefect, finite-size charge corrections, 31 runs: 2 to 3 s each on 4 vCPUs, summing to 70 s.", "Its runs, timed or not, include those on the perfect crystal, and the semilocal search for the defect's structures."]}}